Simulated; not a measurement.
{"formula": "C10H8Cl2Cu2N2", "space_group": "P-1", "property": "Bader charges", "method": {"name": "r²SCAN+rVV10, with Bader's analysis of the density", "program": "our DFT code", "known_error": "In our tests on over 100 crystals, our DFT code's and VASP's mean charges of an element differed by 0.01 e in the median, and by about 0.3 e at most, in perchlorates, where our DFT code's match a calculation with all the electrons."}, "notes": ["Sites are numbered by element in the order of the structure's list, and are given only where an element's atoms differ by 0.05 e or more.", "A Bader charge is not an oxidation state: in a salt it's usually smaller, and in an alloy it also counts how the atoms share the space.", "Our own script averages the atoms' charges, and gives any maximum of the density on a bond between two like atoms of a non-metal or metalloid to those atoms.", "The remaining notes are on the crystal's structure and ground state.", "r²SCAN binds monovalent Cu in halides too weakly against divalent Cu and the metal, by 0.3 to 0.5 eV for each Cu atom in our tests against measurement. So it makes the real CuCl, CuBr and CuI unstable, and halides with less Cu too stable.", "r²SCAN+rVV10 puts Cu's and Ag's filled d levels too high, so such a compound's gap is typically 0.6 to 1.1 eV too narrow, and can close."], "structure": {"cell": {"a": 7.154, "b": 9.301, "c": 9.389, "alpha": 62.84, "beta": 73.41, "gamma": 85.67}, "sites": [["N", "2i", 0.114, 0.4175, 0.2082], ["N", "2i", 0.2884, 0.7089, 0.9968], ["H", "2i", 0.0523, 0.7402, 0.5567], ["H", "2i", 0.0673, 0.9659, 0.6275], ["H", "2i", 0.1026, 0.077, 0.0829], ["H", "2i", 0.2826, 0.3396, 0.8777], ["H", "2i", 0.3556, 0.9379, 0.9569], ["H", "2i", 0.3999, 0.172, 0.4544], ["H", "2i", 0.4349, 0.5561, 0.7217], ["H", "2i", 0.4399, 0.973, 0.3349], ["Cu", "2i", 0.134, 0.6101, 0.2419], ["Cu", "2i", 0.1799, 0.4584, 0.5274], ["C", "2i", 0.0126, 0.1479, 0.2794], ["C", "2i", 0.0198, 0.2733, 0.3191], ["C", "2i", 0.1075, 0.1718, 0.1186], ["C", "2i", 0.2072, 0.3196, 0.0034], ["C", "2i", 0.2077, 0.441, 0.0509], ["C", "2i", 0.3081, 0.6019, 0.9345], ["C", "2i", 0.3762, 0.8569, 0.9002], ["C", "2i", 0.4182, 0.6427, 0.7711], ["C", "2i", 0.4893, 0.2036, 0.3282], ["C", "2i", 0.4894, 0.9061, 0.7368], ["Cl", "2i", 0.1076, 0.2136, 0.7182], ["Cl", "2i", 0.3611, 0.6752, 0.3534]], "relaxed_in": "r²SCAN+rVV10", "starting_structure": "a measured one from the Crystallography Open Database"}, "values": {"mean_charges_e": {"N": -1.31, "H": 0.09, "Cu": 0.58, "C": 0.2, "Cl": -0.61}, "charges_of_unlike_sites_e": {"Cu1": 0.67, "Cu2": 0.49, "C1": -0.02, "C2": 0.52, "C3": -0.01, "C4": -0.01, "C5": 0.5, "C6": 0.52, "C7": 0.56, "C8": -0.02, "C9": -0.03, "C10": -0.02}, "mean_basin_volumes_Å3": {"N": 12.5, "H": 6.3, "Cu": 14.2, "C": 10.1, "Cl": 29.9}}, "ground_state": {"method": "r²SCAN+rVV10", "program": "our DFT code", "energy_above_hull_meV_per_atom": 243, "magnetic_order": "none"}, "notes_on_the_results": {"notes": ["The remaining notes are on the crystal's structure and ground state.", "Its volume ends 7% smaller than in the measured structure from which it began. The calculation leaves out thermal and zero-point expansion."]}, "run_times": {"this_property": ["Our DFT code, r²SCAN+rVV10 single point with Bader charges (48 atoms, 80 k-points): 43 s on 16 vCPUs (Intel Xeon)."]}}